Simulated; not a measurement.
{"formula": "ScAl8", "space_group": "I4/mmm", "property": "relaxed structure and formation energy", "method": {"name": "r²SCAN", "program": "dft", "known_error": "On alloys and other crystals with few anions or none in our tests, it missed measured formation enthalpies by 0.05 eV per atom and volumes by 1.5% on average. Its competing phases and elements may have used any of our builds. Put on one zero, their energies agreed within 0.13 meV per atom in nine of ten, but about one magnetic run in fifty ended in another state."}, "notes": ["A learned potential took the relaxation's first steps, and DFT finished it. No distortion of lower symmetry was looked for, except any that an order of spins or orbitals brings, so the crystal may be unstable against one.", "The hull is built from a list of measured and predicted phases of these elements, in the same method. Most of those were relaxed by a learned potential and then loosely by DFT, which in a few left the potential's cell as it was.", "In our tests the cohesive energies of 22 transition metals missed by 0.4 eV per atom on average, and a compound carries its elements' errors in proportion.", "The states at the Fermi level are averaged over about 0.1 eV.", "A label such as Al1 counts that element's sites, in the structure's order.", "The formation energy is relative to hcp Sc (ferromagnetic in r²SCAN, unlike the real metal; the moments lower that metal by about 40 meV per Sc atom) and fcc Al.", "Our list of phases has no other structure of this formula, so none was compared."], "structure": {"cell": {"a": 8.638, "c": 4.037}, "sites": [["Sc", "2a", 0, 0, 0], ["Al", "8h", 0.3293, 0.3293, 0], ["Al", "8i", 0.3375, 0, 0]], "relaxed_in": "r²SCAN", "before_relaxation": {"source": "a calculated one from the Alexandria database", "space_group": "I4/mmm", "cell": {"a": 8.747, "c": 4.044}, "sites": [["Sc", "2a", 0, 0, 0], ["Al", "8h", 0.3293, 0.3293, 0], ["Al", "8i", 0.338, 0, 0]]}}, "values": {"formation_energy_eV_per_atom": -0.114, "energy_above_hull_meV_per_atom": 100, "cohesive_energy_eV_per_atom": 3.75, "band_gap_eV": 0.0, "states_at_fermi_level_per_eV_per_atom": 0.43, "unenhanced_sommerfeld_coefficient_mJ_per_K2_per_mol_of_atoms": 1.02, "density_g_per_cm3": 2.88, "volume_Å3_per_atom": 16.73, "magnetic_order": "none", "dimensions_of_bonding": 3, "is_polar": false, "nearest_neighbours_Å": {"Al–Al": 2.8, "Sc–Al": 2.9}, "neighbours": {"Sc": "12 Al (8 at 2.90 and 4 at 2.91 Å) [cuboctahedron]", "Al1": "10 Al at 2.80 to 2.95 Å and 2 Sc at 2.90 Å [cuboctahedron]", "Al2": "11 Al at 2.81 to 2.88 Å and 1 Sc at 2.91 Å [cuboctahedron]"}, "lowest_mixture_of_other_formulas": [{"formula": "Al", "share_of_atoms": 0.556}, {"formula": "ScAl3", "space_group": "Pm-3m", "share_of_atoms": 0.444, "formation_energy_eV_per_atom": -0.481, "structure_is_from": "the Materials Project"}], "energy_above_that_mixture_meV_per_atom": 100}, "notes_on_the_results": {"notes": ["No lower state came from starting with parallel or opposed spins."]}, "run_times": {"relaxation_and_ground_state": ["The learned potential PET-MAD, first guess at the structure, which DFT may not use (9 atoms): 13 s on 4 vCPUs (AMD EPYC).", "r²SCAN single point, 6 runs: from 4 s (9 atoms, 192 k-points, light settings) to 11 s (18 atoms, 96 k-points, spin-polarised, light settings) on 4 vCPUs (AMD EPYC), summing to 47 s.", "r²SCAN single point, 2 runs (18 atoms, 96 k-points, spin-polarised, light settings): 6 to 8 s each on 16 vCPUs (AMD EPYC).", "r²SCAN relaxation, 2 runs (9 atoms): 8 s (320 k-points, 7 steps) and 9 s (648 k-points, 5 steps) on 16 vCPUs (AMD EPYC).", "r²SCAN single point with band energies (9 atoms, 320 k-points, bands at 150 k-points): 4 s on 16 vCPUs (Intel Xeon).", "Together these used 13 vCPU-minutes."]}}